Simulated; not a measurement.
{"formula": "Ti3SiC2", "space_group": "P6_3/mmc", "property": "the elastic constants, and the bulk, shear and Young's moduli", "method": {"name": "small strains, starting from the crystal as relaxed in vdW-DF2", "program": "VASP 6.6.1", "run_in": "vdW-DF2", "as_run": ["VASP strained the relaxed crystal, in vdW-DF2."], "in_general": "The cell is strained slightly along each independent direction, its atoms are relaxed, and the elastic constants are read from the stresses, in the ground state's own method and magnetic order. The moduli are Hill's means for a dense polycrystal at 0 K. They say how a perfect crystal gives at first, and nothing of when it yields or breaks. Our DFT code, VASP or ABINIT gives the forces and stresses, and our own scripts fit the constants to them. Outside our DFT code they also relax the atoms, and they correct VASP's stress for its cutoff."}, "notes": ["VASP strained the relaxed crystal, in vdW-DF2."], "structure": {"cell": {"a": 3.138, "c": 17.906}, "sites": [["Ti", "2a", 0, 0, 0], ["Ti", "4f", "1/3", "2/3", 0.1351], ["Si", "2b", 0, 0, 0.25], ["C", "4f", "1/3", "2/3", 0.573]], "relaxed_in": "vdW-DF2", "starting_structure": "a measured one from the Crystallography Open Database"}, "values": {"bulk_modulus_in_GPa": 159, "shear_modulus_in_GPa": 118, "Young's_modulus_in_GPa": 285}, "notes_on_the_results": {"notes": ["Elastic constants in GPa (atoms relaxed under strains of about 2%, x along a and y in the plane of a and b): C₁₁ = 315, C₁₂ = 78.0, C₁₃ = 84.3, C₃₃ = 304, C₄₄ = 122.", "A polycrystal, by Hill's mean: bulk modulus 159 GPa, shear modulus 118 GPa, Young's modulus 285 GPa, Poisson's ratio 0.20."]}, "run_times": {"this_calculation": ["The learned potential PET-OMat, finite-difference Hessian to precondition DFT's relaxation, 4 runs (12 atoms): 6 to 7 s each on 4 vCPUs (AMD EPYC), summing to 25 s.", "VASP, vdW-DF2 relaxation in a fixed cell for the elastic constants, 4 runs (12 atoms, 1,296 k-points, 3 steps): 9.6 to 37 min each on 16 vCPUs (AMD EPYC), summing to 92 min.", "Together these used 25 vCPU-hours."]}}